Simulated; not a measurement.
{"formula": "Ho8CoIn3", "space_group": "P6_3mc", "property": "a calculation that gave no result", "of": {"calculation": "a calculation of field gradients", "settings": {"element": "In", "spin_orbit": false}}, "method": {"name": "a calculation of field gradients, for the crystal as relaxed in r²SCAN", "program": "our DFT code"}, "notes": ["The remaining notes are on the crystal's structure and ground state.", "Ho is calculated as trivalent, with its 4f electrons held in the core, so their moment and levels are left out. Its PAW file is pslibrary's, regenerated with an added f projector that was set by agreement with VASP.", "r²SCAN can give a metal moments that are too large, or that the real one lacks, and can choose the wrong order."], "caution": "The crystal's structure or ground state is in some doubt; see the notes after the results.", "structure": {"cell": {"a": 10.256, "c": 6.963}, "sites": [["Ho", "2a", 0, 0, 0], ["Ho", "2b", "1/3", "2/3", 0.0992], ["Ho", "6c", 0.1778, 0.8222, 0.7802], ["Ho", "6c", 0.4648, 0.5352, 0.4898], ["Co", "2b", "1/3", "2/3", 0.7125], ["In", "6c", 0.1633, 0.8367, 0.2406]], "relaxed_in": "r²SCAN", "starting_structure": "a calculated one from the Materials Project"}, "ground_state": {"method": "r²SCAN", "program": "our DFT code", "energy_above_hull_meV_per_atom": 0, "magnetic_order_without_4f_moments": "antiferromagnetic", "kind_of_order_is_decided_in_this_method": false}, "notes_on_the_results": {"notes": ["The electrons settled in another state when they were calculated again.", "The remaining notes are on the crystal's structure and ground state.", "The magnetic order is undecided, since the lowest states are too close to rank with confidence."]}, "run_times": {"this_calculation": ["Our DFT code, r²SCAN single point with electric field gradients, 5 runs (48 atoms, spin-polarised): from 7.3 min (48 k-points) to 12 min (100 k-points) on 16 vCPUs (AMD EPYC), summing to 47 min.", "Our DFT code, r²SCAN single point with electric field gradients (48 atoms, 48 k-points, spin-polarised): 13 min on 32 vCPUs (Intel Xeon).", "Together these used 19 vCPU-hours."]}}